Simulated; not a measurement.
{"material": "amorphous GaYO₃ on 3C-SiC", "family": "amorphous insulators on silicon, germanium and other cubic channels", "design": {"channel": "3C-SiC", "host": "Ga", "guest": "Y", "share": 0.5, "nitrogen": 0}, "what": "one cell of amorphous GaYO₃", "formula": "Ga22Y22O66", "method": "Quenched from the melt with the learned potential PET-MAD, which also gave the vibrations, and relaxed with its cell in r²SCAN (our DFT code). The gap with vibrations is from one snapshot, so its difference from the gap at rest is noisy. A gap is at Γ. It passes over one filled level for every 20 anions, and up to as many empty ones that are spread over fewer than ten atoms. The optical permittivity is from r²SCAN in VASP.", "check_against_measurements": {"summary": "This method failed its check, against internal photoemission from one group on 12 channels and photoemission from seven groups on silicon. Between channels, a change in the insulator's conduction edge over the channel's valence edge was 0.68 eV off (root mean square), where 0.5 was allowed and predicting no change gives 0.70. A change of insulator was 0.69 eV off for electrons, against 0.64, and 0.87 for holes, against 0.92. Without silica, both were about twice as far off as predicting no change. Against internal photoemission, the conduction edges of insulators other than silica lay 0.5 eV too low on silicon, on average, and 0.5 eV too high on germanium. Barriers for holes were 0.7 eV too high on average, and Al₂O₃'s and HfO₂'s on silicon 0.9 to 2.3 eV too high. Nine of the alloy channels weren't compared, SiGe among them. The channel's gap, which the barrier for electrons subtracts, is unchecked, as are the density, the permittivity and the bonds.", "properties": {}}, "caveats": ["By our own rule, a cell is partly crystallised if its cations' strongest Bragg peak is over half a perfect crystal's. Glassy ones have 0.15 to 0.4 of it, and some lie between.", "The hybrid's gaps of these glasses can miss those of real films by about 2 eV either way. Silica's is 9.9 eV against a measured 8.9 (Afanas'ev and Stesmans, 2000)."], "quench_ps": 13.8, "partly_crystallised": false, "density_g_cm3": 4.975, "optical_permittivity_zz": 3.567, "gap_ev": {"r2scan": 3.654, "hse06": 4.711, "dielectric_dependent_pbe0": 5.733, "dielectric_dependent_pbe0_with_vibrations": 5.465}, "cations": {"Ga": {"anions_around": 4.273, "median_bond_angstrom": 1.873}, "Y": {"anions_around": 6.545, "median_bond_angstrom": 2.322}}, "largest_force_left_ev_angstrom": 0.034, "structure_from_learned_potential": {"lattice_angstrom": [[11.514, 0.0, 0.0], [0.0, 11.514, 0.0], [0.0, 0.0, 11.514]], "sites_fractional": [["O", 0.9454, 0.7979, 0.1502], ["O", 0.1826, 0.5038, 0.1762], ["O", 0.0932, 0.8661, 0.9503], ["Y", 0.2536, 0.9535, 0.0345], ["O", 0.0183, 0.0514, 0.7011], ["Ga", 0.7337, 0.8803, 0.95], ["O", 0.001, 0.4981, 0.7836], ["O", 0.5571, 0.4389, 0.8701], ["O", 0.4646, 0.7273, 0.7082], ["Y", 0.2205, 0.987, 0.6642], ["O", 0.9927, 0.7422, 0.6856], ["Ga", 0.702, 0.8247, 0.418], ["O", 0.7286, 0.8854, 0.112], ["O", 0.3379, 0.9442, 0.4992], ["Ga", 0.794, 0.7345, 0.1398], ["O", 0.3046, 0.3971, 0.0119], ["Ga", 0.5379, 0.1238, 0.0613], ["Y", 0.8751, 0.5923, 0.4276], ["Ga", 0.271, 0.2402, 0.3876], ["Ga", 0.0773, 0.0688, 0.2415], ["Ga", 0.0004, 0.8003, 0.3039], ["O", 0.1155, 0.9084, 0.2695], ["O", 0.8344, 0.9343, 0.8327], ["Ga", 0.2874, 0.7851, 0.2557], ["O", 0.5604, 0.0981, 0.2182], ["O", 0.5679, 0.3481, 0.5974], ["O", 0.252, 0.5945, 0.5657], ["O", 0.7001, 0.9734, 0.3634], ["O", 0.084, 0.0831, 0.0783], ["O", 0.203, 0.0631, 0.8565], ["O", 0.2227, 0.7641, 0.4021], ["Ga", 0.713, 0.1005, 0.4636], ["O", 0.1361, 0.3234, 0.7855], ["O", 0.531, 0.5967, 0.1004], ["O", 0.6819, 0.1909, 0.7843], ["O", 0.7232, 0.8256, 0.5835], ["Y", 0.9253, 0.8966, 0.5938], ["Y", 0.3444, 0.5905, 0.08], ["Y", 0.976, 0.5015, 0.1559], ["O", 0.8029, 0.5718, 0.1264], ["Y", 0.6643, 0.0108, 0.714], ["O", 0.1932, 0.1022, 0.3513], ["O", 0.5845, 0.4479, 0.3371], ["O", 0.5816, 0.0694, 0.5449], ["O", 0.6047, 0.8924, 0.8582], ["Y", 0.7022, 0.3858, 0.7312], ["O", 0.3918, 0.2602, 0.8142], ["Ga", 0.7577, 0.2129, 0.9281], ["Y", 0.1889, 0.5581, 0.3776], ["O", 0.9227, 0.188, 0.9168], ["O", 0.7233, 0.2168, 0.3596], ["O", 0.4555, 0.0246, 0.7265], ["O", 0.8937, 0.3077, 0.7034], ["Y", 0.4522, 0.1942, 0.6243], ["Ga", 0.2214, 0.3505, 0.1528], ["O", 0.0961, 0.9304, 0.5283], ["Y", 0.0055, 0.0168, 0.8865], ["Ga", 0.9464, 0.3511, 0.8522], ["Ga", 0.9918, 0.2266, 0.0704], ["O", 0.3506, 0.8472, 0.9072], ["O", 0.7883, 0.3746, 0.9156], ["O", 0.2333, 0.7879, 0.6865], ["Y", 0.3806, 0.7408, 0.5321], ["Y", 0.6755, 0.543, 0.9804], ["O", 0.2007, 0.3717, 0.4444], ["Y", 0.5522, 0.632, 0.2927], ["O", 0.4216, 0.0469, 0.9941], ["O", 0.0364, 0.5608, 0.5275], ["O", 0.5326, 0.8089, 0.3999], ["Y", 0.7616, 0.0597, 0.1974], ["Ga", 0.2439, 0.2061, 0.7936], ["O", 0.7379, 0.5799, 0.7895], ["O", 0.7762, 0.7234, 0.9659], ["Ga", 0.1236, 0.6788, 0.6156], ["O", 0.5245, 0.6065, 0.505], ["O", 0.0308, 0.6162, 0.9887], ["O", 0.3345, 0.2966, 0.2452], ["Ga", 0.4586, 0.9556, 0.8666], ["Ga", 0.071, 0.7537, 0.0563], ["Y", 0.4783, 0.9928, 0.3679], ["Ga", 0.4474, 0.3455, 0.9355], ["Ga", 0.5981, 0.463, 0.4942], ["Ga", 0.9341, 0.1686, 0.6323], ["O", 0.9089, 0.4454, 0.3241], ["O", 0.8499, 0.2306, 0.1421], ["O", 0.5224, 0.2831, 0.0663], ["Y", 0.1548, 0.4811, 0.8997], ["Ga", 0.2006, 0.9415, 0.4109], ["O", 0.0819, 0.2788, 0.2035], ["O", 0.9942, 0.2458, 0.5081], ["Y", 0.9101, 0.6582, 0.8343], ["O", 0.2922, 0.6083, 0.891], ["O", 0.93, 0.0691, 0.2957], ["O", 0.0265, 0.3733, 0.0007], ["O", 0.3536, 0.9253, 0.2274], ["Ga", 0.335, 0.7296, 0.8007], ["Y", 0.9118, 0.2623, 0.3352], ["O", 0.7381, 0.522, 0.5553], ["O", 0.4228, 0.1943, 0.4248], ["O", 0.6892, 0.0952, 0.0103], ["Y", 0.5257, 0.2809, 0.2738], ["O", 0.361, 0.639, 0.2747], ["O", 0.8159, 0.0683, 0.5836], ["Y", 0.0839, 0.385, 0.6005], ["Y", 0.6356, 0.6719, 0.6574], ["O", 0.2599, 0.1727, 0.6329], ["O", 0.0298, 0.6412, 0.2962], ["O", 0.9005, 0.8014, 0.4277], ["O", 0.7335, 0.7082, 0.3055], ["O", 0.2254, 0.7531, 0.1092]]}, "structure_after_r2scan": {"lattice_angstrom": [[11.377, -0.031, 0.161], [-0.031, 11.659, 0.042], [0.161, 0.042, 11.44]], "sites_fractional": [["O", 0.9478, 0.7944, 0.1495], ["O", 0.1847, 0.501, 0.1804], ["O", 0.0915, 0.8676, 0.9503], ["Y", 0.2461, 0.9559, 0.0405], ["O", 0.0196, 0.0525, 0.7013], ["Ga", 0.7325, 0.8784, 0.9477], ["O", 0.0043, 0.4972, 0.7817], ["O", 0.557, 0.4397, 0.8673], ["O", 0.4629, 0.732, 0.7071], ["Y", 0.2205, 0.9865, 0.6634], ["O", 0.9887, 0.7399, 0.6827], ["Ga", 0.7043, 0.8242, 0.4166], ["O", 0.7344, 0.8868, 0.1101], ["O", 0.338, 0.9429, 0.5002], ["Ga", 0.7951, 0.7342, 0.1368], ["O", 0.3053, 0.3984, 0.0117], ["Ga", 0.5369, 0.1239, 0.0622], ["Y", 0.8761, 0.594, 0.4283], ["Ga", 0.2711, 0.2393, 0.3898], ["Ga", 0.0749, 0.0727, 0.2463], ["Ga", 0.0031, 0.7996, 0.3024], ["O", 0.1139, 0.9134, 0.2668], ["O", 0.8334, 0.9348, 0.8267], ["Ga", 0.2906, 0.7833, 0.2563], ["O", 0.5617, 0.0987, 0.2187], ["O", 0.5673, 0.349, 0.5996], ["O", 0.2529, 0.5951, 0.5652], ["O", 0.701, 0.9722, 0.362], ["O", 0.0791, 0.0833, 0.0802], ["O", 0.2006, 0.063, 0.8581], ["O", 0.2183, 0.7658, 0.4026], ["Ga", 0.7162, 0.0969, 0.4622], ["O", 0.134, 0.3215, 0.7851], ["O", 0.532, 0.5952, 0.101], ["O", 0.6817, 0.1918, 0.7815], ["O", 0.7207, 0.8236, 0.5832], ["Y", 0.9238, 0.896, 0.5963], ["Y", 0.3441, 0.5898, 0.0804], ["Y", 0.9775, 0.5029, 0.1554], ["O", 0.8045, 0.5721, 0.123], ["Y", 0.6622, 0.0123, 0.7153], ["O", 0.1942, 0.1024, 0.3519], ["O", 0.5808, 0.4481, 0.3378], ["O", 0.5815, 0.067, 0.5453], ["O", 0.6011, 0.8952, 0.8621], ["Y", 0.7036, 0.3875, 0.7295], ["O", 0.3891, 0.2609, 0.8141], ["Ga", 0.7569, 0.2132, 0.9241], ["Y", 0.1893, 0.558, 0.3776], ["O", 0.9245, 0.1888, 0.9165], ["O", 0.7185, 0.2173, 0.3627], ["O", 0.4544, 0.0271, 0.7298], ["O", 0.8979, 0.3065, 0.7011], ["Y", 0.4547, 0.1943, 0.6243], ["Ga", 0.2232, 0.3498, 0.155], ["O", 0.0957, 0.932, 0.5282], ["Y", 0.0031, 0.0169, 0.8871], ["Ga", 0.9513, 0.3484, 0.8505], ["Ga", 0.992, 0.2279, 0.07], ["O", 0.3435, 0.8513, 0.9085], ["O", 0.789, 0.3727, 0.9134], ["O", 0.2296, 0.7872, 0.687], ["Y", 0.3808, 0.7418, 0.5315], ["Y", 0.6762, 0.5388, 0.9808], ["O", 0.2038, 0.373, 0.4443], ["Y", 0.5542, 0.6303, 0.2929], ["O", 0.4172, 0.0484, 0.0001], ["O", 0.0362, 0.5594, 0.5268], ["O", 0.533, 0.8075, 0.3976], ["Y", 0.7624, 0.06, 0.1949], ["Ga", 0.2409, 0.204, 0.7932], ["O", 0.7394, 0.5785, 0.7897], ["O", 0.7745, 0.7235, 0.9641], ["Ga", 0.1229, 0.6776, 0.6146], ["O", 0.5254, 0.6074, 0.5063], ["O", 0.0368, 0.6146, 0.9865], ["O", 0.3367, 0.294, 0.2442], ["Ga", 0.4541, 0.9589, 0.871], ["Ga", 0.0745, 0.7511, 0.0526], ["Y", 0.4812, 0.9921, 0.3699], ["Ga", 0.448, 0.3431, 0.9342], ["Ga", 0.5953, 0.4637, 0.4954], ["Ga", 0.9363, 0.1669, 0.6299], ["O", 0.9082, 0.4473, 0.3252], ["O", 0.8475, 0.2321, 0.1443], ["O", 0.5259, 0.2818, 0.0631], ["Y", 0.1598, 0.4794, 0.8954], ["Ga", 0.2027, 0.9418, 0.4074], ["O", 0.0819, 0.2765, 0.2035], ["O", 0.9956, 0.2463, 0.504], ["Y", 0.912, 0.6538, 0.8343], ["O", 0.2946, 0.6107, 0.8928], ["O", 0.9251, 0.0741, 0.3013], ["O", 0.0274, 0.3745, 0.0011], ["O", 0.3537, 0.9246, 0.234], ["Ga", 0.3309, 0.735, 0.8029], ["Y", 0.9072, 0.2657, 0.3356], ["O", 0.737, 0.5209, 0.556], ["O", 0.4242, 0.1943, 0.4258], ["O", 0.6904, 0.095, 0.0086], ["Y", 0.5295, 0.2802, 0.2754], ["O", 0.3611, 0.6388, 0.2764], ["O", 0.8177, 0.0671, 0.5824], ["Y", 0.0806, 0.3855, 0.5997], ["Y", 0.6344, 0.6706, 0.6597], ["O", 0.2605, 0.1708, 0.6326], ["O", 0.0309, 0.6419, 0.2954], ["O", 0.8998, 0.8024, 0.4281], ["O", 0.7361, 0.7077, 0.3041], ["O", 0.2266, 0.7527, 0.1111]]}, "run_times": ["r²SCAN and HSE06 on the channel's crystal in our DFT code (8 atoms): 9 s on 16 vCPUs (AMD EPYC).", "melt, quench and vibrations of the glass with PET-MAD, 6 runs (110 atoms): 2,255 to 2,352 s each on 4 vCPUs (AMD EPYC).", "r²SCAN relaxation of the glass in our DFT code, 6 runs (110 atoms): 158 to 882 s each on 16 vCPUs (AMD EPYC, Intel Xeon).", "levels of the glass in our DFT code, once with HSE06 and twice with dielectric-dependent PBE0, 6 runs (110 atoms): 280 to 1,529 s each on 16 vCPUs (AMD EPYC, Intel Xeon).", "melt and quench of the insulator on the channel with PET-MAD, 10 runs (235 atoms): 532 to 2,068 s each on 16 vCPUs (AMD EPYC, Intel Xeon).", "r²SCAN relaxation of the stack in our DFT code, 10 runs (235 atoms): 98 to 202 s each on 16 vCPUs (AMD EPYC, Intel Xeon)."]}